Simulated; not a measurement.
{"formula": "V6Cr5Fe", "space_group": "Immm", "property": "electric field gradients and quadrupole couplings", "method": {"name": "r²SCAN", "program": "dft", "known_error": "In our tests on 74 crystals, none a known magnet or with a U, 83 quadrupole couplings lay typically 10% from the measured ones, but small ones can be far off, and in four salts with nearly degenerate d orbitals Fe's Mössbauer splittings were mostly 1.6 to 3 times too large."}, "notes": ["The gradients are for atoms at rest. Vzz is the tensor's principal value of largest size. A coupling is the size of eQVzz/h, for the isotope's tabulated quadrupole moment Q (Stone, IAEA, INDC(NDS)-0833, 2021). A site's number counts its element's sites in the structure's order.", "The gradients are those of the magnetic state, whose order, uneven filling of the orbitals or slight distortion can give a site a gradient or an asymmetry that the structure's symmetry forbids. Where it makes a site's atoms differ, the largest is given. An NQR line leaves out the hyperfine field of that order, which would split it.", "The remaining notes are on the crystal's structure and ground state.", "r²SCAN puts the magnetic metals Cr, Fe and Co too low in energy beside many of their compounds, so one that has been made can seem unstable, most of all where that element is among its competing phases.", "r²SCAN can give a metal moments that are too large, or that the real one lacks, and can choose the wrong order."], "caution": "Some of these results are doubtful; see the notes after them.", "values": {"sites": {"V1": {"Vzz_1e21_V_per_m2": -0.15, "asymmetry": 0.88, "Vzz_axis": "along c", "isotope": "51V", "quadrupole_coupling_size_MHz": 0.191, "highest_NQR_line_MHz": 0.037}, "V2": {"Vzz_1e21_V_per_m2": 0.09, "asymmetry": 0.78, "Vzz_axis": "at 24° to its shortest bond (to Fe)", "isotope": "51V", "quadrupole_coupling_size_MHz": 0.111, "highest_NQR_line_MHz": 0.022}, "Cr1": {"Vzz_1e21_V_per_m2": 2.71, "asymmetry": 0.1, "isotope": "53Cr", "quadrupole_coupling_size_MHz": 9.84, "highest_NQR_line_MHz": 4.93}, "Cr2": {"Vzz_1e21_V_per_m2": -0.23, "asymmetry": 0.63, "isotope": "53Cr", "quadrupole_coupling_size_MHz": 0.829, "highest_NQR_line_MHz": 0.441}, "Cr3": {"Vzz_1e21_V_per_m2": -1.36, "asymmetry": 0.15, "isotope": "53Cr", "quadrupole_coupling_size_MHz": 4.94, "highest_NQR_line_MHz": 2.48}, "Fe": {"Vzz_1e21_V_per_m2": 0.57, "asymmetry": 0.49}}}, "structure": {"cell": {"a": 4.158, "b": 5.872, "c": 12.423}, "sites": [["V", "4g", 0, 0.2497, 0], ["V", "8l", 0, 0.2503, 0.3332], ["Cr", "2b", 0, 0.5, 0.5], ["Cr", "4i", 0, 0, 0.1665], ["Cr", "4j", 0.5, 0, 0.3343], ["Fe", "2c", 0.5, 0.5, 0]], "relaxed_in": "r²SCAN", "starting_structure": "a calculated one from the Alexandria database"}, "ground_state": {"method": "r²SCAN", "program": "dft", "energy_above_hull_meV_per_atom": 12, "magnetic_order": "ferrimagnetic"}, "notes_on_the_results": {"notes": ["At V2, a coarser mesh of k-points changes the gradient by 14%.", "By Löwdin's projections, V1's d orbitals hold 3.93 electrons, and dxy + dx²−y² − (dxz + dyz)/2 − dz² is −0.08, with z along the axis of Vzz; V2's d orbitals hold 3.93 electrons, and dxy + dx²−y² − (dxz + dyz)/2 − dz² is +0.04, with z along the axis of Vzz. These counts move charge from anions to cations, so they compare only between sites with like neighbours, and to about 0.03 electron. A positive imbalance makes Vzz more positive, but uneven p orbitals, which aren't counted, often outweigh it.", "At Cr1, Cr2, Cr3 and Fe, a coarser mesh of k-points may change the gradient by up to a quarter, or by 0.04 × 10²¹ V/m² where it is small.", "Where the asymmetry is near 1, Vzz's sign and axis say little."]}, "run_times": {"this_property": ["r²SCAN single point with electric field gradients, 2 runs (12 atoms, spin-polarised): 42 s (560 k-points) and 78 s (1,125 k-points) on 16 vCPUs (AMD EPYC).", "r²SCAN single point (12 atoms, 560 k-points, spin-polarised): 50 s on 16 vCPUs (AMD EPYC).", "Together these used 45 vCPU-minutes."]}}